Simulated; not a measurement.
{"formula": "Cu2ZnO4", "space_group": "Fd-3m", "property": "magnetic ordering temperature, exchange couplings and magnons", "method": {"name": "r²SCAN fit to collinear orders' energies, with a classical Monte Carlo", "program": "The DFT code and UppASD 6.0.2", "known_error": "On insulators in our tests, it came within a quarter of the measured ordering temperature for 8 of 17, and was mostly too high."}, "notes": ["The couplings are from the energies of collinear orders, with the relaxed crystal held. 11 runs were made, in cells of up to 28 atoms. The k-meshes have 64 to 125 points.", "The Curie–Weiss temperature is much rougher than an ordering temperature, and can have the wrong sign where couplings compete.", "With the same couplings, quantum spins S would have mean-field and Curie–Weiss temperatures (S + 1)/S times as large as these classical ones.", "The remaining notes are on the crystal's structure and ground state.", "A non-collinear magnetic order, of which none was calculated, may be lower.", "r²SCAN can choose the wrong magnetic order, or give one to a crystal that really has none."], "caution": "Some of these results are doubtful; see the notes after them.", "structure": {"origin_choice": 2, "cell": {"a": 8.268}, "sites": [["Cu", "16c", 0, 0, 0], ["Zn", "8b", 0.375, 0.375, 0.375], ["O", "32e", 0.239, 0.239, 0.239]], "relaxed_in": "r²SCAN", "starting_structure": "a calculated one from the Materials Project"}, "values": {"curie_temperature_K": null}, "ground_state": {"method": "r²SCAN", "program": "dft", "energy_above_hull_meV_per_atom": 0, "magnetic_order": "ferromagnetic"}, "notes_on_the_results": {"notes": ["This fit gave KCuF₃ five times its measured temperature, so with spins on Cu none of the figures below is given as a value.", "They are fitted to E = −Σ J e·e over pairs of unit vectors, so a positive J favours parallel spins. There are 5 couplings, out to 6.5 Å, which take in those of longer bonds. The fit misses the energies by 0.49 meV per spin, where those energies span 76 meV per spin. The spins are Cu 2.0 μB, by the orders' net moments.", "The chief couplings in meV, each with the first atom's number of such neighbours: Cu–Cu +17.4 (6 at 2.92 Å), +0.9 (12 at 5.06 Å), −4.0 (12 at 5.85 Å), −0.27 (12 at 6.54 Å).", "All of one atom's couplings add up to: Cu +63.9 meV.", "Cooled in UppASD, the model ends in a spiral with a period of about 15 Å, 4.1 meV per spin below this order. That gain is 11.5% of the cooled state's energy. In that state the Cu–Cu pairs at 2.92 Å that are parallel in this order have a mean cosine of +0.75, and the Cu–Cu pairs at 5.85 Å that are parallel in this order have a mean cosine of +0.21.", "In a classical Monte Carlo (UppASD) the cooled state orders at 37 K, against 280 K in mean field. That state isn't the collinear order that was calculated. Many other orders have almost the same energy, and the order in which the simulated sample began may only be frozen in, so the Monte Carlo's figure is an upper bound. The Curie–Weiss temperature is +247 K.", "The remaining notes are on the crystal's structure and ground state.", "Without a U, the gap in r²SCAN of a compound with moments on an open d shell can be several times too narrow."]}, "run_times": {"this_property": ["r²SCAN single point, 9 runs (spin-polarised): from 19 s (14 atoms, 5×5×5 k-mesh) to 2.5 min (28 atoms, 64 k-points) on 4 vCPUs, summing to 8.1 min.", "r²SCAN single point, 2 runs (28 atoms, 64 k-points, spin-polarised): 38 to 40 s each on 16 vCPUs (AMD EPYC).", "UppASD, classical Heisenberg Monte Carlo temperature scan with the model's ground state (4 spins and 84 couplings per cell, supercells of some thousands of spins): 39 s on 16 vCPUs (AMD EPYC).", "Together these used 64 vCPU-minutes."]}}